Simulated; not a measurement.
{"material": "amorphous Al₅₄Ca₃₀Si₁₆ oxynitride with 38% N", "nominal_atomic_percent": {"Al": 24.53, "Ca": 13.63, "N": 20.74, "O": 33.84, "Si": 7.27}, "how_its_cells_were_made": "The learned potential PET-MAD-S 1.6 cooled 6 melts of about 99 atoms (starting temperature 3500 to 3900 K) at 77 to 85 K/ps, with its pressure corrected to DFT's, to 45% of their starting temperature, and then to 300 K in a few ps. VASP, in r²SCAN+rVV10 without spin, then relaxed each glass's atoms and volume at 0 K. Springs kept the hot anions from pairing. So fast a quench leaves more disorder than a real glass has, and the composition may really crystallise or unmix.", "cell": "Number 5 of 6. One cell's values scatter about the glass's.", "atoms_in_the_cell": {"Al": 23, "Ca": 14, "N": 21, "O": 33, "Si": 8}, "structure": {"method": "A learned potential's quench, last relaxed in r²SCAN+rVV10 by our DFT code.", "cubic_cell_side_angstrom": 10.837, "positions_angstrom": {"Al": [[8.0, 9.92, 10.54], [9.25, 3.08, 3.86], [2.17, 4.45, 0.92], [8.48, 1.51, 9.7], [1.37, 6.29, 9.67], [0.4, 6.78, 1.91], [2.87, 8.49, 2.17], [3.94, 5.47, 2.48], [0.65, 1.54, 0.03], [1.39, 0.11, 5.74], [8.23, 7.14, 0.67], [1.01, 8.84, 7.6], [6.99, 8.31, 6.36], [6.69, 7.6, 9.03], [6.99, 4.42, 10.2], [9.98, 8.7, 5.28], [5.39, 8.13, 0.35], [0.13, 9.88, 2.8], [6.83, 4.43, 2.86], [7.72, 5.32, 5.73], [9.02, 6.28, 8.38], [8.93, 9.59, 7.79], [2.34, 2.52, 6.2]], "Ca": [[5.64, 2.63, 7.99], [4.48, 5.05, 5.79], [4.59, 10.5, 5.79], [6.32, 1.76, 1.6], [9.87, 4.56, 0.05], [7.6, 10.7, 4.3], [2.15, 1.72, 2.74], [3.72, 0.18, 10.37], [5.85, 7.67, 3.54], [2.09, 8.02, 4.78], [0.4, 9.3, 10.62], [3.75, 7.75, 7.97], [0.97, 5.73, 6.72], [9.43, 3.04, 7.49]], "N": [[4.07, 9.17, 1.03], [0.41, 9.9, 4.6], [8.2, 7.85, 7.9], [8.25, 0.68, 0.49], [1.03, 5.8, 0.53], [0.37, 5.95, 3.76], [7.82, 3.11, 9.23], [3.87, 5.02, 0.76], [7.94, 6.05, 9.95], [7.88, 10.79, 8.72], [1.05, 8.49, 2.01], [9.42, 6.37, 1.83], [6.4, 9.23, 10.15], [5.74, 8.95, 7.61], [3.99, 1.1, 1.59], [10.66, 10.04, 8.23], [10.32, 1.81, 9.44], [0.97, 1.5, 7.01], [5.05, 6.96, 9.78], [0.18, 0.5, 1.49], [8.39, 4.83, 3.96]], "O": [[9.1, 8.61, 0.06], [5.15, 0.56, 8.73], [3.44, 7.05, 3.03], [7.03, 4.07, 1.17], [8.64, 9.57, 6.03], [1.6, 7.95, 9.03], [6.64, 7.44, 1.43], [8.78, 1.88, 2.7], [6.2, 1.28, 5.84], [6.5, 2.84, 3.68], [10.72, 5.74, 8.82], [5.39, 5.28, 3.43], [8.54, 2.38, 5.34], [9.06, 7.46, 4.4], [2.98, 6.62, 6.23], [6.6, 3.93, 6.11], [2.34, 9.63, 6.68], [0.12, 3.22, 3.51], [1.38, 2.95, 0.67], [2.86, 5.5, 9.12], [2.6, 1.21, 4.99], [6.02, 10.52, 2.67], [6.56, 6.62, 5.78], [1.65, 4.03, 5.38], [5.34, 4.34, 9.47], [2.44, 4.34, 2.87], [9.02, 5.22, 6.9], [1.62, 0.49, 9.72], [9.16, 10.1, 2.72], [6.22, 9.16, 5.0], [3.79, 3.17, 6.82], [0.22, 7.81, 6.41], [3.49, 9.72, 3.45]], "Si": [[9.31, 0.63, 1.79], [6.22, 10.17, 8.68], [1.12, 4.45, 3.9], [4.28, 5.46, 10.02], [4.46, 10.45, 2.23], [6.88, 2.58, 5.24], [0.47, 0.78, 8.46], [9.45, 6.16, 3.5]]}}, "density": {"method": "The volume that VASP's r²SCAN+rVV10 gave after the learned potential's quench.", "known_error": "It was 4% from the measured density (root mean square) in 45 oxide glasses and dense films.", "g_per_cm3": 2.91}, "thermal_conductivity": {"method": "Calculated by the harmonic theory of Allen and Feldman, in r²SCAN+rVV10 without spin, by our plane-wave PAW DFT code. That relaxed the cell's atoms again at its volume, to 0.003 eV/Å, and found its force constants by perturbation theory, at 500 eV and Γ. They were interpolated to 4×4×4 wavevectors, with the long-ranged forces of the Born charges. A mode's diffusivity sums its couplings to the others by the heat flux, and we gave that sum's delta function a Gaussian's standard deviation of 1.4 meV, which is four spacings of the lower half of the modes. The modes have Bose–Einstein statistics, and the structure is frozen at every temperature. Anharmonicity, the long free paths of sound waves, any electrons' heat and a film's interfaces are left out.", "known_error": "It usually reads low, and it failed its check on films. For about 55 bulk oxide glasses at room temperature, it gave a median 0.8 of the measured value, and 0.65 to 1.1 for eight in ten. About a quarter of those were measured as diffusivities, which we multiplied by our own heat capacities. For 19 oxide and nitride films the median was 0.8 too, but that range was 0.5 to 1.6, and it predicted the changes between one laboratory's films no better than assuming none. In–Zn and In–Ga–Zn oxides read 0.45 to 0.75, and no oxide of Hf or Zr could be checked. Other temperatures are nearly unchecked, and the cold values can be much lower still, as Si₃N₄'s was at 100 K.", "at_300_k_w_per_m_k": 1.04, "along_x_y_and_z_at_300_k_w_per_m_k": [1.01, 1.04, 1.06], "by_temperature_w_per_m_k": {"100 K": 0.477, "150 K": 0.698, "200 K": 0.852, "250 K": 0.959, "300 K": 1.04, "400 K": 1.14, "500 K": 1.19, "600 K": 1.23}}, "dielectric_response": {"method": "Perturbation theory in r²SCAN+rVV10 by our DFT code, on a shifted 2×2×2 mesh, with the ions' part from the harmonic modes at Γ. One soft mode can dominate that part in a cell.", "known_error": "These weren't themselves checked against measurements. In 356 oxide cells both constants were a median 2% above those of a method in VASP, whose static constant erred by about 25% against measured oxides. That one was 1.6 to 1.8 times too high for five of nine films with much La or Zr, and only 0.4 to 0.6 of the four highest measured constants, those of Nb₂O₅, SrTa₂O₆, LaLuO₃ and a bismuth borate.", "electronic_dielectric_constant": 3.29, "static_dielectric_constant": 10.0, "mean_born_charges_e": {"Al": 2.5, "Ca": 2.37, "N": -2.28, "O": -1.99, "Si": 2.86}}, "run_times": ["r²SCAN+rVV10 relaxation, perturbation theory with a field and Allen–Feldman sums in our DFT code (99 atoms): 368 s on 16 vCPUs (AMD EPYC)."]}